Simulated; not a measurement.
{"formula": "La5Ag2Au", "space_group": "I4/mcm", "property": "Bader charges", "method": {"name": "r²SCAN, with Bader's analysis of the density", "program": "our DFT code", "known_error": "In our tests on over 100 crystals, our DFT code's and VASP's mean charges of an element differed by 0.01 e in the median, and by about 0.3 e at most, in perchlorates, where our DFT code's match a calculation with all the electrons."}, "notes": ["Sites are numbered by element in the order of the structure's list, and are given only where an element's atoms differ by 0.05 e or more.", "A Bader charge is not an oxidation state: in a salt it's usually smaller, and in an alloy it also counts how the atoms share the space.", "Our own script averages the atoms' charges, and gives any maximum of the density on a bond between two like atoms of a non-metal or metalloid to those atoms.", "Electrons between the atoms, as in an electride, count as an atom's unless the density has a maximum there.", "The values leave out spin–orbit coupling."], "caution": "The crystal's structure or ground state is in some doubt; see the notes after the results.", "structure": {"cell": {"a": 7.716, "c": 16.377}, "sites": [["La", "4c", 0, 0, 0], ["La", "16l", 0.1689, 0.6689, 0.155], ["Ag", "8h", 0.3743, 0.8743, 0], ["Au", "4a", 0, 0, 0.25]], "relaxed_in": "r²SCAN", "starting_structure": "a calculated one from the Alexandria database"}, "values": {"mean_charges_e": {"La": 0.98, "Ag": -1.39, "Au": -2.13}, "charges_of_unlike_sites_e": {"La1": 1.04, "La2": 0.97}, "mean_basin_volumes_Å3": {"La": 28.7, "Ag": 31.0, "Au": 38.0}}, "ground_state": {"method": "r²SCAN", "program": "our DFT code", "energy_above_hull_meV_per_atom": 49, "magnetic_order": "ferromagnetic", "kind_of_order_is_decided_in_this_method": false}, "notes_on_the_results": {"notes": ["The remaining notes are on the crystal's structure and ground state.", "The magnetic order is undecided, since the lowest states are too close to rank with confidence. DFT often gives a metal weak moments that the real one lacks, so this one's may not be real."]}, "run_times": {"this_property": ["Our DFT code, r²SCAN single point with Bader charges, 2 runs (16 atoms, 200 k-points, spin-polarised): 71 s to 3.2 min each on 16 vCPUs (Intel Xeon)."]}}